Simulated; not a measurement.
{"formula": "C11H11F2NO3", "space_group": "P2_1", "property": "refractive index and optical absorption", "method": {"name": "r²SCAN+rVV10 by independent particles, moved to HSE06's gap, without excitons, local fields, phonons or spin–orbit coupling", "program": "dft", "known_error": "In our tests on three crystals of molecules or rare-gas atoms the refractive index was 6 to 9% too high, partly because their relaxed cells are denser than the measured ones."}, "notes": ["Local fields, which are strong in a molecule or a molecular ion, would lower the index most along its bonds, and can halve the birefringence, though they hardly changed a carbonate's.", "The onsets rest on HSE06's gap, which is too narrow in such crystals, and leave out excitons, which lower a real edge and so take back much of that error, or reverse it. In our two tests, that gap lay 0.3 and 0.4 eV above the measured edge of absorption.", "Coordinates of k are in the reciprocal axes of the conventional cell.", "The remaining notes are on the crystal's structure and ground state.", "In a crystal of molecules, the gap in r²SCAN+rVV10 was typically 35 to 45% narrower than by G₀W₀ in our tests."], "values": {"refractive_index_at_long_wavelengths": 1.67, "electronic_permittivity": 2.78, "refractive_index_at_589_nm": 1.7, "refractive_index_at_589_nm_by_polarisation": {"at 34° from a": 1.59, "along b": 1.72, "at 33° from c": 1.77}, "birefringence_at_long_wavelengths": 0.155, "birefringence_at_589_nm": 0.179, "abbe_number": 29, "onset_of_direct_absorption_at_1_per_μm_eV": 4.93, "onset_above_band_gap_eV": 0.0, "onset_of_direct_absorption_at_10_per_μm_eV": 4.97, "direct_absorption_at_589_nm_per_μm": 0, "efficiency_of_an_ideal_solar_cell_0.5_μm_thick_by_direct_absorption_percent": 0.0}, "structure": {"cell": {"a": 4.77, "b": 8.276, "c": 13.244, "beta": 89.2}, "sites": [["C", "2a", 0.0248, 0, 0.2003], ["C", "2a", 0.0685, 0.1795, 0.2051], ["C", "2a", 0.0285, 0.7495, 0.6919], ["C", "2a", 0.0773, 0.1706, 0.7972], ["C", "2a", 0.0955, 0.7382, 0.2747], ["C", "2a", 0.1446, 0.9036, 0.2747], ["C", "2a", 0.1455, 0.4306, 0.8724], ["C", "2a", 0.2015, 0.2653, 0.8715], ["C", "2a", 0.2173, 0.971, 0.4501], ["C", "2a", 0.394, 0.1898, 0.9465], ["C", "2a", 0.3872, 0.0582, 0.5266], ["H", "2a", 0.0691, 0.3834, 0.4208], ["H", "2a", 0.1177, 0.0418, 0.7958], ["H", "2a", 0.1911, 0.6633, 0.3317], ["H", "2a", 0.2415, 0.5074, 0.9284], ["H", "2a", 0.2624, 0.1596, 0.5554], ["H", "2a", 0.2877, 0.0932, 0.9884], ["H", "2a", 0.4703, 0.2778, 0.0008], ["H", "2a", 0.425, 0.6359, 0.0924], ["H", "2a", 0.4263, 0.9759, 0.5892], ["H", "2a", 0.476, 0.0444, 0.3357], ["H", "2a", 0.4162, 0.6034, 0.5047], ["O", "2a", -0.0034, 0.899, 0.4746], ["O", "2a", 0.1369, 0.3576, 0.3458], ["O", "2a", 0.2476, 0.7025, 0.6538], ["N", "2a", 0.3033, 0.9759, 0.353], ["F", "2a", 0.0815, 0.7576, 0.8676], ["F", "2a", 0.343, 0.2178, 0.1871]], "relaxed_in": "r²SCAN+rVV10", "starting_structure": "a measured one from the Crystallography Open Database"}, "ground_state": {"method": "r²SCAN+rVV10", "program": "dft", "energy_above_hull_meV_per_atom": 227, "magnetic_order": "none"}, "notes_on_the_results": {"notes": ["Every transition is moved up by 0.79 eV, which makes the least direct gap 4.93 eV, as in HSE06. That is also its band gap.", "The transition across r²SCAN+rVV10's least direct gap, at the zone-boundary point k = (0.5, 0, 0), is forbidden or nearly so: its Kane energy 2|p|²/m is under 0.01 eV. The first transition at that point whose mean Kane energy is 1 eV or more lies 0.05 eV higher. But absorption is strong just above that gap, so the transition across the least direct gap doesn't describe the edge.", "Some polarisation reaches 1 per μm at 4.93 eV, and at 5.63 eV all of them do, a spread of 0.70 eV. The first polarisation lies at 36° from c and the last at 21° from a, 74° apart.", "Up to 12 eV, the mean ε₂, smoothed by 0.1 eV, has peaks of 4.9 at 5.8 eV, 1.4 at 7.4 eV and 1.2 at 9.5 eV.", "The remaining notes are on the crystal's structure and ground state.", "Its volume ends 7% smaller than in the measured structure from which it began. The calculation leaves out thermal and zero-point expansion."]}, "run_times": {"this_property": ["HSE06 single point with band energies (56 atoms, 18 k-points, bands at 7 k-points): 48 s on 16 vCPUs (AMD EPYC).", "r²SCAN+rVV10 single point with independent-particle optics (56 atoms, 36 k-points, 18-point k-mesh for the optics, 222 bands, k·p interpolation between the k-points): 37 s on 16 vCPUs (AMD EPYC).", "r²SCAN+rVV10 single point with independent-particle optics (56 atoms, 36 k-points, 1 k-point for the optics, 83 empty bands): 46 s on 16 vCPUs (Intel Xeon).", "Together these used 35 vCPU-minutes."]}}